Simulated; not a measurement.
{"formula": "Sc5Ag4Ga", "space_group": "P4/mmm", "property": "orbital make-up of the electronic states", "method": {"name": "r²SCAN, with Löwdin's projections of the states", "program": "our DFT code", "known_error": "In our tests on 61 crystals, our DFT code and VASP agreed within 0.05 eV on a centre and 1 point on a share nine times in ten, but another choice of orbitals often changes a share by 10 to 60% of itself, and typically moves a centre by 0.1 eV, or by 0.3 for an early metal's d and 0.7 for a metal's p."}, "notes": ["Our DFT code projects the states on free atoms' orbitals, made orthogonal by Löwdin's method, and our own script averages over energy, so counts and shares are approximate.", "A shell's centre is the mean energy of the middle 80% of its filled states, over all its element's atoms, and its marks are the means around their 10% and 90% points. Its count includes its share of the bonds, so a formally empty shell has one too.", "Energies are from the Fermi level, and states are counted down to −12 eV, or −17 for Sc 3d, Ga 4s and Ga 4p. A shell may have gaps between its marks, so its centre is a mean and needn't be a level. Weight in a distant band can pull a mark far out, and the centre too.", "Densities of states are of both spins, and are converged to about 5%, except beside narrow peaks and in dips. Those at the Fermi level are averaged over about 0.1 eV, so beside a steep edge they take in its tail.", "The rest of the states lies in shells that aren't named, such as most elements' outer s, or in no orbital, as between the atoms. Most metals' empty p shells aren't projected on, so their neighbours' counts and shares take in part of that weight.", "The d shell of Sc is wide enough to take in part of the neighbours' states, so its weight in the filled states and at the Fermi level can be too high."], "structure": {"cell": {"a": 3.396, "c": 17.066}, "sites": [["Sc", "1a", 0, 0, 0], ["Sc", "2g", 0, 0, 0.2018], ["Sc", "2g", 0, 0, 0.4035], ["Ag", "2h", 0.5, 0.5, 0.0997], ["Ag", "2h", 0.5, 0.5, 0.3041], ["Ga", "1d", 0.5, 0.5, 0.5]], "relaxed_in": "r²SCAN", "starting_structure": "a calculated one from the Alexandria database"}, "values": {"filled_shells": {"Sc 3d": {"electrons_per_atom": 1.9, "centre_eV": -1.8, "lower_mark_eV": -5.4, "upper_mark_eV": -0.2}, "Ag 4d": {"electrons_per_atom": 9.7, "centre_eV": -5.37, "lower_mark_eV": -5.8, "upper_mark_eV": -4.7}, "Ga 4s": {"electrons_per_atom": 1.3, "centre_eV": -6.56, "lower_mark_eV": -8.3, "upper_mark_eV": -3.3}, "Ga 4p": {"electrons_per_atom": 2.6, "centre_eV": -2.41, "lower_mark_eV": -5.7, "upper_mark_eV": -0.7}}, "states_at_the_fermi_level_per_eV_per_atom": 0.68, "mean_states_per_eV_per_atom_in_ranges_from_the_fermi_level": {"−1.5 to 0 eV": 0.59, "−0.3 to 0 eV": 0.66, "0 to 0.3 eV": 0.72, "0 to 1.5 eV": 1.09}, "shares_at_the_fermi_level_percent": {"Sc 3d": 67, "Ga 4p": 4, "Ag 4d": 4, "the rest": 24}, "states_at_the_fermi_level_per_eV_per_atom_of_its_element": {"Sc 3d": 0.91, "Ag 4d": 0.068, "Ga 4s": 0.023, "Ga 4p": 0.27}}, "ground_state": {"method": "r²SCAN", "program": "our DFT code", "energy_above_hull_meV_per_atom": 14, "magnetic_order": "none"}, "notes_on_the_results": {"notes": ["Within 1.5 eV of the Fermi level the density of states, per eV and atom and averaged over about 0.1 eV, is highest (1.81) at +0.50 eV. It stays above half of that from +0.28 to +0.68 eV. Within 1.5 eV of the Fermi level it is lowest (0.46) at −1.40 eV."]}, "run_times": {"this_property": ["Our DFT code, r²SCAN single point with density of states (10 atoms, 363 k-points, 1,444-point k-mesh for the density of states): 18 s on 16 vCPUs (AMD EPYC)."]}}